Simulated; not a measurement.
{"formula": "EuAl2Br8", "space_group": "P2/c", "property": "band gap", "method": {"name": "HSE06, without phonons or spin–orbit coupling", "program": "our DFT code", "known_error": "In our tests on three rock-salt chalcogenides of divalent europium, HSE06's gap was 1 to 1.5 eV narrower than the measured one, and we have no test on its other compounds."}, "notes": ["The least direct gap is taken within one spin.", "With divalent europium this gap depends on the code: VASP's is usually about 0.3 eV narrower than our DFT code's.", "HSE06 with spin–orbit coupling isn't set up here for magnets.", "Coordinates of k are in the reciprocal axes of the conventional cell.", "The remaining notes are on the crystal's structure and ground state.", "r²SCAN can make the volume of a compound of divalent Eu 5% too small.", "r²SCAN puts europium's filled 4f states too high, so the real gap may be much wider than r²SCAN's.", "r²SCAN+rVV10 can choose the wrong magnetic order, or give one to a crystal that really has none."], "caution": "The crystal's structure or ground state is in some doubt; see the notes after the results.", "values": {"band_gap_eV": 3.65, "gap_type": "indirect, but nearly direct", "valence_top_at": "zone-boundary point k = (0.5, 0.5, 0)", "conduction_bottom_at": "Γ", "least_direct_gap_eV": 3.66, "least_direct_gap_at": "Γ", "band_gap_with_spin_orbit_eV": null}, "structure": {"cell": {"a": 7.584, "b": 7.328, "c": 13.067, "beta": 99.01}, "sites": [["Eu", "2e", 0, 0.1363, 0.25], ["Al", "4g", 0.186, 0.2706, 0.9356], ["Br", "4g", 0.1091, 0.1887, 0.6111], ["Br", "4g", 0.2458, 0.4479, 0.3697], ["Br", "4g", 0.266, 0.2969, 0.1133], ["Br", "4g", 0.3509, 0.0452, 0.8698]], "relaxed_in": "r²SCAN+rVV10", "starting_structure": "a guess, made by putting other elements into another crystal's structure, and relaxing or resizing it with learned potentials"}, "ground_state": {"method": "r²SCAN+rVV10", "program": "our DFT code", "energy_above_hull_meV_per_atom": 0, "band_gap_eV": 1.61, "magnetic_order": "ferromagnetic", "kind_of_order_is_decided_in_this_method": false}, "notes_on_the_results": {"notes": ["Both edges belong to the majority spin.", "The remaining notes are on the crystal's structure and ground state.", "The magnetic order is undecided, since the lowest states are too close to rank with confidence.", "The gap depends on the order: in r²SCAN+rVV10 and on the same k-points, another state, with opposed spins and no net moment, has a gap that is 0.07 eV wider."]}, "run_times": {"this_property": ["Our DFT code, HSE06 single point with band energies (22 atoms, 12 k-points, bands at 6 k-points, spin-polarised): 68 s on 32 vCPUs (Intel Xeon)."]}}